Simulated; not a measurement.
{"formula": "Sr2ZnBiSb", "space_group": "Cmc2_1", "property": "refractive index and optical absorption", "method": {"name": "r²SCAN+rVV10 by independent particles, moved to HSE06's gap, without excitons, local fields, phonons or spin–orbit coupling", "program": "dft", "known_error": "In our test on PbTe, whose gap spin–orbit coupling nearly closes, this method falsely made it a solar cell of 28% efficiency."}, "notes": ["If p, d or f levels of Bi and Sb form a band edge, spin–orbit coupling mixes them, which can shrink the spread between polarisations.", "The onsets share the error of HSE06's gap. In our tests on 56 compounds of Tl, Pb or Bi, HSE06 without spin–orbit coupling missed the measured gap by 0.5 eV on average, and was usually too wide.", "The remaining notes are on the crystal's structure and ground state.", "The ground state's two gaps alone don't show whether spin–orbit coupling has inverted the bands.", "Without spin–orbit coupling, the gap in r²SCAN+rVV10 of a compound of Pb, Bi or Po can be far wider than the real one, as it is in PbTe and Bi₂Te₃.", "With spin–orbit coupling a gap in r²SCAN+rVV10 is usually too narrow, unless the bands are inverted, so it needn't be nearer the real one than the gap without."], "caution": "Some of these results are doubtful; see the notes after them.", "values": {"refractive_index_at_long_wavelengths": 3.41, "electronic_permittivity": 11.7, "refractive_index_at_589_nm": 4.16, "refractive_index_at_589_nm_by_polarisation": {"along a": 4.51, "along b": 3.99, "along c": 3.97}, "birefringence_at_long_wavelengths": 0.086, "birefringence_at_589_nm": 0.543, "abbe_number": null, "onset_of_direct_absorption_at_1_per_μm_eV": 0.78, "onset_above_band_gap_eV": 0.08, "onset_of_direct_absorption_at_10_per_μm_eV": 1.95, "direct_absorption_at_589_nm_per_μm": 14, "efficiency_of_an_ideal_solar_cell_0.5_μm_thick_by_direct_absorption_percent": 21.4}, "structure": {"cell": {"a": 4.716, "b": 17.783, "c": 7.715}, "sites": [["Sr", "4a", 0, 0.0222, 0], ["Sr", "4a", 0, 0.2033, 0.3019], ["Zn", "4a", 0, 0.4126, 0.151], ["Bi", "4a", 0, 0.1661, 0.7372], ["Sb", "4a", 0, 0.4344, 0.7861]], "relaxed_in": "r²SCAN+rVV10", "starting_structure": "a calculated one from the Open Quantum Materials Database"}, "ground_state": {"method": "r²SCAN+rVV10", "program": "dft", "energy_above_hull_meV_per_atom": 21, "magnetic_order": "none"}, "notes_on_the_results": {"notes": ["Spin–orbit coupling takes much of HSE06's gap, so this spectrum, which lacks it, may be far from the real one.", "Every transition is moved up by 0.20 eV, which makes the least direct gap 0.70 eV, as in HSE06. That is also its band gap.", "The transition across r²SCAN+rVV10's least direct gap, at Γ, is allowed: its Kane energy 2|p|²/m is 1.09 eV, as a mean over polarisations (3.3 along a, 0.00 along b and 0.00 along c). Another strong transition lies only 0.06 eV higher, and isn't counted.", "Some polarisation reaches 1 per μm at 0.76 eV, and at 0.95 eV all of them do, a spread of 0.18 eV. By axis, it is first reached at 0.95 eV along a, 0.78 eV along b and 0.76 eV along c.", "Up to 8 eV, the mean ε₂, smoothed, has a peak of 19 at 2.9 eV.", "Light of 589 nm lies above the direct gap, so the index there is the real part of a complex one, which we haven't tested and which can change fast with the wavelength. The mean index rises by 0.4796 from 656 to 486 nm, for an Abbe number of 6.6, which doesn't count, since the crystal absorbs at or near those wavelengths.", "Sunlight (AM1.5G) offers 60.8 mA/cm² above the band gap of 0.70 eV, of which a film 500 nm thick on a mirror, with no reflection at its front, absorbs 55.6. With only the radiative loss of a perfect absorber with that gap, a film's efficiency would be 21.4%.", "Spin–orbit coupling, which is left out, narrows the least direct gap by 0.42 eV, and may move the onsets by as much. A solar cell's efficiency could be far from this one.", "Spin–orbit coupling may invert these bands, which would make this spectrum's edge false."]}, "run_times": {"this_property": ["HSE06 single point with band energies (10 atoms, 48 k-points, bands at 1 k-point): 34 s on 16 vCPUs (AMD EPYC).", "r²SCAN+rVV10 single point with independent-particle optics, 2 runs (10 atoms, 135 k-points): 74 s (1 k-point for the optics, 34 empty bands) and 17 min (77 empty bands) on 4 vCPUs (AMD EPYC).", "Together these used 82 vCPU-minutes."]}}